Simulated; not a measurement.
{"formula": "BaSiF6", "space_group": "R-3m", "property": "shifts of the vibrations at Γ with pressure", "method": {"name": "harmonic modes at Γ, from force constants by perturbation theory in r²SCAN, in cells with 2% less and more volume, with the shape and atoms relaxed", "program": "The DFT code, with our own scripts for the modes and their slopes", "known_error": "In our tests on 14 insulators without moments, half of 62 measured slopes, all under 10 cm⁻¹ per GPa, were met within 0.4, and nine in ten within 1.1."}, "notes": ["A Grüneisen parameter is −d ln ν/d ln V, and a slope is that times the frequency over the bulk modulus, both at zero pressure and 0 K.", "A line whose frequency is imaginary or zero is given no shift.", "In our tests, two codes' Grüneisen parameters differed by up to 0.15 for lines above 170 cm⁻¹, and mostly by up to 0.4 for those from 90 to 150, and none under 90 was compared. For a line near 90 cm⁻¹ that pressure softens fast, they were −5.9 and −4.4.", "Polar modes are taken at their transverse frequencies.", "A negative frequency is an imaginary one.", "The remaining notes are on the crystal's structure and ground state.", "The gap of a halide in r²SCAN is typically 25 to 35% too narrow, by our tests."], "caution": "Some of these results are doubtful; see the notes after them.", "values": {"highest_mode_slope_cm-1_per_GPa": 4.7, "highest_mode_gruneisen_parameter": 0.41, "least_gruneisen_parameter_of_modes_from_50_cm-1": 0.15, "modes": [{"frequency_cm-1": -24, "symmetry": "A2g", "allowed_in": "neither Raman nor infrared", "gruneisen_parameter": null, "slope_cm-1_per_GPa": null, "kinetic_energy_and_motion": "F 100%; turns SiF₆ groups"}, {"frequency_cm-1": 110, "symmetry": "Eu", "allowed_in": "infrared", "gruneisen_parameter": 4.1, "slope_cm-1_per_GPa": 7.2, "kinetic_energy_and_motion": "Ba 50%, F 42%"}, {"frequency_cm-1": 134, "symmetry": "Eg", "allowed_in": "Raman", "gruneisen_parameter": 2.6, "slope_cm-1_per_GPa": 5.6, "kinetic_energy_and_motion": "F 100%; turns SiF₆ groups"}, {"frequency_cm-1": 139, "symmetry": "A2u", "allowed_in": "infrared", "gruneisen_parameter": 2.6, "slope_cm-1_per_GPa": 5.8, "kinetic_energy_and_motion": "Ba 50%, F 44%"}, {"frequency_cm-1": 280, "symmetry": "A1u", "allowed_in": "neither Raman nor infrared", "gruneisen_parameter": 0.69, "slope_cm-1_per_GPa": 3.1, "kinetic_energy_and_motion": "F 100%; bends SiF₆ groups"}, {"frequency_cm-1": 283, "symmetry": "Eu", "allowed_in": "infrared", "gruneisen_parameter": 0.66, "slope_cm-1_per_GPa": 3.0, "kinetic_energy_and_motion": "F 99%; bends SiF₆ groups"}, {"frequency_cm-1": 401, "symmetry": "Eg", "allowed_in": "Raman", "gruneisen_parameter": 0.36, "slope_cm-1_per_GPa": 2.3, "kinetic_energy_and_motion": "F 100%; bends SiF₆ groups"}, {"frequency_cm-1": 403, "symmetry": "A1g", "allowed_in": "Raman", "gruneisen_parameter": 0.42, "slope_cm-1_per_GPa": 2.7, "kinetic_energy_and_motion": "F 100%; bends SiF₆ groups"}, {"frequency_cm-1": 455, "symmetry": "Eu", "allowed_in": "infrared", "gruneisen_parameter": 0.15, "slope_cm-1_per_GPa": 1.1, "kinetic_energy_and_motion": "F 77%, Si 23%; bends SiF₆ groups"}, {"frequency_cm-1": 483, "symmetry": "Eg", "allowed_in": "Raman", "gruneisen_parameter": 0.72, "slope_cm-1_per_GPa": 5.6, "kinetic_energy_and_motion": "F 100%; stretches Si–F antisymmetrically"}, {"frequency_cm-1": 495, "symmetry": "A2u", "allowed_in": "infrared", "gruneisen_parameter": 0.31, "slope_cm-1_per_GPa": 2.5, "kinetic_energy_and_motion": "F 78%, Si 22%; bends SiF₆ groups"}, {"frequency_cm-1": 666, "symmetry": "A1g", "allowed_in": "Raman", "gruneisen_parameter": 0.49, "slope_cm-1_per_GPa": 5.2, "kinetic_energy_and_motion": "F 100%; stretches Si–F symmetrically"}, {"frequency_cm-1": 703, "symmetry": "Eu", "allowed_in": "infrared", "gruneisen_parameter": 0.42, "slope_cm-1_per_GPa": 4.8, "kinetic_energy_and_motion": "Si 59%, F 41%; stretches Si–F antisymmetrically"}, {"frequency_cm-1": 715, "symmetry": "A2u", "allowed_in": "infrared", "gruneisen_parameter": 0.41, "slope_cm-1_per_GPa": 4.7, "kinetic_energy_and_motion": "Si 63%, F 37%; stretches Si–F antisymmetrically"}], "bulk_modulus_GPa": 62, "percent_change_of_axes_for_1_percent_of_volume": {"a": 0.35, "c": 0.3}}, "structure": {"cell": {"a": 7.199, "c": 6.981}, "sites": [["Ba", "3a", 0, 0, 0], ["Si", "3b", 0, 0, 0.5], ["F", "18h", 0.1099, 0.8901, 0.643]], "relaxed_in": "r²SCAN", "starting_structure": "a measured one from the Crystallography Open Database"}, "ground_state": {"method": "r²SCAN", "program": "dft", "energy_above_hull_meV_per_atom": 0, "magnetic_order": "none"}, "notes_on_the_results": {"notes": ["The lowest frequency is too near zero to tell whether the crystal would distort, since for such a vibration a real one under 29 cm⁻¹ can't be told from an imaginary one.", "Its harmonic spectrum, by frozen waves, has a mode of 24i cm⁻¹ at Γ, so the crystal may distort at 0 K, and all of this is for the undistorted structure."]}, "run_times": {"this_property": ["r²SCAN relaxation in a fixed cell, 4 runs (8 atoms, 432 k-points): from 9 s (1 step) to 16 s (2 steps) on 4 vCPUs, summing to 47 s.", "r²SCAN relaxation in a fixed cell (8 atoms, 432 k-points, 1 step): 5 s on 16 vCPUs (AMD EPYC).", "r²SCAN DFPT Γ-point phonons with their ground state, 3 runs (8 atoms, 100 k-points): 8 to 13 s each on 16 vCPUs (AMD EPYC), summing to 33 s.", "Together these used 13 vCPU-minutes."]}}